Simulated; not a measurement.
{"what": "Modifying a surface, as before an etch: added S, on bare NiAl(110)", "coverage": "16 S atoms in the cell, which is 17.3 per nm², or 2 for each (1×1) cell of the unreconstructed face", "series": "The coverage changes, through 1, 4, 8, 12 and 16 in the cell.", "method": "Plane-wave PAW DFT in our DFT code, with a smooth cutoff centred on 570 eV, a Γ-centred 3×3 mesh, a dipole correction, and Gaussian smearing of 0.2 eV, extrapolated to zero. Slabs and gases were relaxed in r²SCAN+rVV10. RPBE and rev-vdW-DF2 are single points on the r²SCAN+rVV10 structures and lattice, and of those only rev-vdW-DF2 has dispersion. The cell keeps the untreated lattice, so a modified layer can be strained. Energies have no zero-point, thermal or spin–orbit terms, and none is a barrier. Each slab's energy had a search for lower electronic states, spin-polarised ones included. Each gas is the lowest of a few shapes, in each functional's own lowest spin, which needn't be the measured ground state.", "starting_surface": "Al₃₂Ni₃₂, over 92.4 Å². The slab was cut from the bulk crystal, with 4 atomic layers. The lowest 2 are held at the bulk's places.", "search": "Basin hopping with short anneals, on the learned potentials PET-MAD-XS and PET-MAD-S (1.6), which have no spin, tried 24,394 structures, with the added atoms on the surface, in its bonds and beneath it. From the lowest, 200 more were tried on another learned potential. The lowest structures with other added elements were also tried here, first on a learned potential. The surface's own atoms could move, but none was added or lost. A structure didn't count if a molecule had come off, if two like added atoms had bonded, if one lay among the held atoms, or if it stood over 6 Å above the starting top. DFT calculated 20 of them and relaxed 11, with PET-MAD-S choosing the optimiser's steps. DFT ranked them without spin, apart from the few that had a search for lower states, and then tried 18 of the others again with spin. The lowest in this cell needn't be the real surface's form, nor one that it can reach.", "known_errors": "This kind's check against measurements passed for structures, and missed for energies and levels. In r²SCAN+rVV10, 25 bond lengths of adatoms on metals, Si and Ge were off by a mean 1.3% (0.03 Å), and the commonest site was right in all 30 layers, though for I on Ni(100) the lowest structure was a rebuilt one, and not the measured overlayer. It overbound H, O, Cl and I on metals by a mean 12% of the bond to the free atom (0.41 eV in 14 cases, against a mark of 8%), and by 28% in the four with a halogen. On those 14, rev-vdW-DF2 erred by 12% and RPBE by 5%. They take the lowest calculated coverage, which can be below the measured one. In r²SCAN+rVV10, eight changes of a work function, ionisation energy or electron affinity were off by a mean 38% (0.51 eV, against a mark of 25%), and 11 of 12 measured signs were right. The largest error was 87% (2.6 eV), for O on diamond, where the search found a rebuilt layer that the real surface needn't have. Against nine measured enthalpies of reactions among main-group gases, the bare electronic energies were off by a mean 2% (0.16 eV) in r²SCAN+rVV10, 8% in RPBE, 5% in rev-vdW-DF2 and 2% in HSE06. Against four of tungsten's fluorides, which also lack spin–orbit coupling, r²SCAN+rVV10 overbound by a mean 7% (0.9 eV). Removal energies haven't been checked against measurements, and aren't etch rates. They can jump by several eV between coverages, with how well the hole heals. Of about 1,600 whose remaining atoms another calculation also reached, a fifth were over 10% lower with the rest in its lowest known form. RPBE's removal energies can be far below the others'. In one test each on Si, TiN and HfO₂, relaxing the slabs in RPBE at its own volume raised them by 1, 5 and 19% (up to 0.65 eV), which closed under a fifth of that difference. A second search, twice as hard and from another seed, ended over 0.05 eV a cell above or below the first in 3 of 78 plain overlayers, and in 33 of 76 rebuilt layers. Those 33 differed by a median 3% of the mean reaction energy (0.04 eV), and four by over 10%. On the same structures and one k-point, VASP differed from our DFT code by a mean 0.7% in both 173 reaction energies (0.01 eV) and 100 removal energies (0.03 eV). Lower structures can still have been missed. A rebuilt layer's shift of levels depends on the structure that its search ended in, which all the methods share. In 76 such layers a second search moved it by a mean 22% (0.24 eV) in r²SCAN+rVV10, and by up to 2 eV, with a change of sign. It moved 78 plain overlayers' shifts by a mean 4%, and seven of those by 0.05 to 0.5 eV.", "doubts": ["Some of these results are doubtful; see the notes after them."], "lowest_structure_in_r²SCAN+rVV10": "Back bonds broken in the cell: 45. Added atoms that lie beneath a neighbour: 7. Atoms other than H, N, O, S and halogens that lie over 1.2 Å from the starting places that they best match: 7 Al (up to 4.4 Å; 7 lifted by over 1.5 Å, and at most 3.7) and 3 Ni (up to 2.7 Å). With so many moved, another matching of the atoms could give far fewer broken and new bonds. New bonds among the surface's own atoms: 9 Ni–Ni and 2 Al–Ni.", "reaction_energies_eV (negative is downhill)": [{"reaction": "1/2 S₂(g) → S(surface)", "mean_from_the_starting_surface": {"r²SCAN+rVV10": -1.98, "RPBE": -1.38, "rev-vdW-DF2": -1.87}, "methods_on_its_sign": "they agree", "mean_from_12_to_16_in_the_cell": {"r²SCAN+rVV10": -1.92, "RPBE": -1.26, "rev-vdW-DF2": -1.76}}, {"reaction": "S(g) → S(surface)", "mean_from_the_starting_surface": {"r²SCAN+rVV10": -4.4, "RPBE": -3.72, "rev-vdW-DF2": -4.33}, "methods_on_its_sign": "they agree"}, {"reaction": "H₂S(g) → S(surface) + H₂(g)", "mean_from_the_starting_surface": {"r²SCAN+rVV10": -1.16, "RPBE": -0.62, "rev-vdW-DF2": -1.11}, "methods_on_its_sign": "they agree"}], "taking_off_an_atom": {"about": "The energy to take one atom of the surface into the gas, alone or with ligands from within 5 Å. PET-MAD-S ranked up to 12 unlike atoms that have enough within that reach, mostly with only their own and the nearest others, and DFT relaxed what the easiest of those left behind. That had no further search, so each value is an upper bound on its reaction's energy in this cell. A lone atom was taken from a modified site. Bonds and moves are net changes, since a like atom can drop into the hole. Only these products were tried.", "from_this_surface": [{"leaves_as": "Ni(g)", "its_unpaired_electrons_in_r²SCAN+rVV10": 2, "energy_eV": {"r²SCAN+rVV10": 4.87, "RPBE": 4.1, "rev-vdW-DF2": 4.96}, "methods_on_the_sign": "they agree", "bonds_cut": {"Ni–Ni": 4, "Al–Ni": 3, "Ni–S": 2}, "atoms_tried": 9, "largest_move_of_the_rest_Å": 0.22, "doubts": ["Some of these results are doubtful; see the notes after them."], "notes_on_the_results": {"doubts": ["It's magnetic in r²SCAN+rVV10 (2.9 μB over all atoms) but hardly or not at all in RPBE, so that may be r²SCAN's known excess of magnetism."]}}], "from_the_starting_surface": [{"leaves_as": "Ni(g)", "its_unpaired_electrons_in_r²SCAN+rVV10": 2, "energy_eV": {"r²SCAN+rVV10": 5.87, "RPBE": 5.21, "rev-vdW-DF2": 5.91}, "methods_on_the_sign": "they agree", "bonds_cut": {"Al–Ni": 6}, "atoms_tried": 1, "largest_move_of_the_rest_Å": 0.11}]}, "the_modified_layer": {"about": "All in r²SCAN+rVV10, as means over each group. For the surface's own atoms, two numbers are the values before and after the modification. Bonds are judged by distance. A back bond joins two of the starting surface's atoms, other than H and terminal groups, and counts as broken once it's 25% longer or another atom has gone into it. ICOHP (more negative for a stronger covalent bond, and not a bond energy) and the bond order ICOBI come from our DFT code's own, still provisional projection, and compare only between bonds of the same elements. Bader's charges are left out where their basins are in doubt. Löwdin's depend on the projection, and show only trends.", "added_atoms": [{"atoms": "4 S, bonded to 2 Al", "height_over_those_Å": 0.81, "Bader_charge_e": -1.5, "Löwdin_charge_e": -0.38, "S–Al": {"length_Å": 2.189, "range_Å": [2.16, 2.23], "ICOHP_eV": -6.51, "ICOBI": 0.95}}, {"atoms": "3 S, bonded to 3 Al", "height_over_those_Å": 0.9, "Bader_charge_e": -1.58, "Löwdin_charge_e": -0.31, "S–Al": {"length_Å": 2.314, "range_Å": [2.28, 2.36], "ICOHP_eV": -4.97, "ICOBI": 0.69}}, {"atoms": "3 S, bonded to 2 Al and 2 Ni, with at least one of those over 0.6 Å above it", "height_over_those_Å": 0.36, "Bader_charge_e": -1.32, "Löwdin_charge_e": -0.33, "S–Ni": {"length_Å": 2.258, "range_Å": [2.21, 2.39], "ICOHP_eV": -1.84, "ICOBI": 0.25}, "S–Al": {"length_Å": 2.286, "range_Å": [2.24, 2.35], "ICOHP_eV": -4.96, "ICOBI": 0.64}}, {"atoms": "1 S, bonded to 1 Al and 4 Ni", "height_over_those_Å": 0.86, "Bader_charge_e": -0.87, "Löwdin_charge_e": -0.26, "S–Ni": {"length_Å": 2.263, "range_Å": [2.17, 2.33], "ICOHP_eV": -1.73, "ICOBI": 0.24}, "S–Al": {"length_Å": 2.574, "ICOHP_eV": -2.91, "ICOBI": 0.41}}, {"atoms": "1 S, bonded to 1 Al and 4 Ni, with at least one of those over 0.6 Å above it", "height_over_those_Å": 0.44, "Bader_charge_e": -0.94, "Löwdin_charge_e": -0.34, "S–Ni": {"length_Å": 2.221, "range_Å": [2.17, 2.25], "ICOHP_eV": -2.21, "ICOBI": 0.29}, "S–Al": {"length_Å": 2.371, "ICOHP_eV": -4.54, "ICOBI": 0.58}}, {"atoms": "1 S, bonded to 1 Al and 3 Ni", "height_over_those_Å": 0.86, "Bader_charge_e": -0.81, "Löwdin_charge_e": -0.28, "S–Ni": {"length_Å": 2.187, "range_Å": [2.14, 2.24], "ICOHP_eV": -2.25, "ICOBI": 0.32}, "S–Al": {"length_Å": 2.491, "ICOHP_eV": -3.55, "ICOBI": 0.49}}, {"atoms": "1 S, bonded to 3 Al and 1 Ni, with at least one of those over 0.6 Å above it", "height_over_those_Å": 0.43, "Bader_charge_e": -1.57, "Löwdin_charge_e": -0.32, "S–Ni": {"length_Å": 2.548, "ICOHP_eV": -0.79, "ICOBI": 0.11}, "S–Al": {"length_Å": 2.336, "range_Å": [2.31, 2.38], "ICOHP_eV": -4.78, "ICOBI": 0.65}}, {"atoms": "1 S, bonded to 1 Al and 3 Ni, with at least one of those over 0.6 Å above it", "height_over_those_Å": 0.48, "Bader_charge_e": -0.95, "Löwdin_charge_e": -0.36, "S–Ni": {"length_Å": 2.17, "ICOHP_eV": -2.41, "ICOBI": 0.34}, "S–Al": {"length_Å": 2.3, "ICOHP_eV": -5.14, "ICOBI": 0.66}}, {"atoms": "1 S, bonded to 2 Al and 3 Ni, with at least one of those over 0.6 Å above it", "height_over_those_Å": 0.35, "Bader_charge_e": -1.29, "Löwdin_charge_e": -0.39, "S–Ni": {"length_Å": 2.364, "range_Å": [2.19, 2.62], "ICOHP_eV": -1.64, "ICOBI": 0.22}, "S–Al": {"length_Å": 2.361, "ICOHP_eV": -4.42, "ICOBI": 0.58}}], "lowest_and_highest_added_atom_over_the_starting_top_Å": [-0.47, 4.77], "mean_distance_to_the_nearest_like_added_atom_Å": {"S": 3.39}, "the_surface's_atoms": [{"atoms": "4 Al, bonded to 1 S of the added atoms", "rise_Å": 0.01, "Bader_charge_e": [1.88, 1.92], "change_of_Löwdin_charge_e": 0.14, "back_bonds_an_atom": {"before": 7.5, "kept": 6.5, "broken": 1.0, "new": {"Ni": 0.2}}, "kept_back_bonds": {"to": "Ni", "length_Å": [2.475, 2.509], "ICOHP_eV": [-1.32, -1.28], "ICOBI": [0.195, 0.198]}}, {"atoms": "7 lifted Al, bonded to 4 S of the added atoms", "rise_Å": 3.03, "Bader_charge_e": [1.51, 2.34], "change_of_Löwdin_charge_e": 0.93, "back_bonds_an_atom": {"before": 6.0, "kept": 0.1, "broken": 5.9}, "kept_back_bonds": {"to": "Ni", "length_Å": [2.482, 2.529], "ICOHP_eV": [-1.63, -0.95], "ICOBI": [0.281, 0.124]}}, {"atoms": "5 Ni, bonded to 1 S of the added atoms", "rise_Å": -0.05, "Bader_charge_e": [-1.76, -1.38], "change_of_Löwdin_charge_e": 0.0, "back_bonds_an_atom": {"before": 8.0, "kept": 6.0, "broken": 2.0, "new": {"Ni": 1.0}}, "kept_back_bonds": {"to": "Al", "length_Å": [2.466, 2.464], "ICOHP_eV": [-1.3, -1.36], "ICOBI": [0.179, 0.199]}}, {"atoms": "5 Ni, bonded to 2 S of the added atoms", "rise_Å": 0.09, "Bader_charge_e": [-1.81, -0.19], "change_of_Löwdin_charge_e": 0.0, "size_of_the_Hirshfeld_moment_μB": [0, 0.28], "back_bonds_an_atom": {"before": 6.0, "kept": 1.8, "broken": 4.2, "new": {"Ni": 3.2, "Al": 0.4}}, "kept_back_bonds": {"to": "Al", "length_Å": [2.414, 2.525], "ICOHP_eV": [-1.49, -1.49], "ICOBI": [0.245, 0.242]}}, {"atoms": "3 Ni, bonded to 3 S of the added atoms", "rise_Å": 0.15, "Bader_charge_e": [-1.81, -0.16], "change_of_Löwdin_charge_e": 0.06, "size_of_the_Hirshfeld_moment_μB": [0, 0.24], "back_bonds_an_atom": {"before": 6.0, "kept": 2.7, "broken": 3.3, "new": {"Ni": 2.0}}, "kept_back_bonds": {"to": "Al", "length_Å": [2.405, 2.534], "ICOHP_eV": [-1.48, -1.39], "ICOBI": [0.241, 0.238]}}], "broken_back_bonds_in_the_cell": 45, "the_cell's_net_and_summed_absolute_moments_μB": {"after": [1.77, 2.8]}}, "levels_eV": {"work_function_before_and_after": {"r²SCAN+rVV10": [4.87, 5.59], "RPBE": [4.62, 5.34], "rev-vdW-DF2": [4.89, 5.6]}, "its_change": {"r²SCAN+rVV10": 0.72, "RPBE": 0.72, "rev-vdW-DF2": 0.72}}, "other_structures": {"others_that_r²SCAN+rVV10_relaxed_to_within_0.01_to_0.2_eV_a_cell": 5, "some_with_other_sites_or_bonds (which needn't be the next lowest)": [{"r²SCAN+rVV10_energy_above_this_one_eV_a_cell": 0.0, "added_atoms": "4 S bonded to 2 Al; 3 S bonded to 3 Al; 2 S bonded to 2 Al and 2 Ni, with at least one of those over 0.6 Å above it; 2 S bonded to 3 Al and 1 Ni, with at least one of those over 0.6 Å above it; 1 S bonded to 1 Al and 3 Ni; 1 S bonded to 1 Al and 3 Ni, with at least one of those over 0.6 Å above it; 1 S bonded to 1 Al and 4 Ni, with at least one of those over 0.6 Å above it; 1 S bonded to 2 Al and 3 Ni, with at least one of those over 0.6 Å above it; 1 S bonded to 4 Ni. Broken bonds of the surface's own: 46. New ones: 12."}, {"r²SCAN+rVV10_energy_above_this_one_eV_a_cell": 0.03, "added_atoms": "5 S bonded to 2 Al and 2 Ni, with at least one of those over 0.6 Å above it; 4 S bonded to 2 Al; 3 S bonded to 3 Al; 1 S bonded to 1 Al and 3 Ni, with at least one of those over 0.6 Å above it; 1 S bonded to 1 Al and 4 Ni; 1 S bonded to 3 Al and 1 Ni, with at least one of those over 0.6 Å above it; 1 S bonded to 5 Ni. Broken bonds of the surface's own: 47. New ones: 14."}, {"r²SCAN+rVV10_energy_above_this_one_eV_a_cell": 0.05, "added_atoms": "4 S bonded to 3 Al; 3 S bonded to 2 Al; 1 S bonded to 1 Al and 3 Ni; 1 S bonded to 1 Al and 3 Ni, with at least one of those over 0.6 Å above it; 1 S bonded to 1 Al and 4 Ni; 1 S bonded to 1 Al and 4 Ni, with at least one of those over 0.6 Å above it; 1 S bonded to 2 Al and 1 Ni, with at least one of those over 0.6 Å above it; 1 S bonded to 2 Al and 2 Ni; 1 S bonded to 2 Al and 2 Ni, with at least one of those over 0.6 Å above it; 1 S bonded to 2 Al and 3 Ni, with at least one of those over 0.6 Å above it; 1 S bonded to 3 Al, with at least one of those over 0.6 Å above it. Broken bonds of the surface's own: 47. New ones: 12."}]}, "structure": {"about": "Relaxed in r²SCAN+rVV10, in Cartesian Å, and without its 32 deepest atoms.", "cell": [[11.43, 0.0, 0.0], [-5.715, 8.082, 0.0], [0.0, 0.0, 26.0]], "added": ["S 4.67 6.58 12.91", "S -1.70 6.00 12.44", "S -1.13 2.10 12.36", "S 7.13 0.15 12.28", "S 7.02 3.80 12.24", "S 3.87 1.61 11.61", "S 1.51 4.61 11.34", "S -4.36 7.07 10.08", "S 4.70 4.40 9.81", "S 3.59 7.57 9.52", "S -0.64 7.14 9.41", "S -1.51 3.93 9.40", "S 6.99 2.09 9.12", "S 0.91 1.65 7.93", "S 1.63 5.40 7.69", "S 4.11 1.98 7.66"], "others": ["Al 9.42 0.16 11.81", "Al -2.19 3.85 11.60", "Al 0.31 6.41 11.43", "Al 5.85 5.59 11.39", "Al 6.06 1.91 11.29", "Al -2.29 7.66 10.91", "Al 2.70 5.42 9.73", "Ni 5.48 7.91 8.28", "Ni -1.68 5.66 8.09", "Ni 8.23 3.65 8.07", "Ni 8.44 0.87 8.06", "Al 7.10 5.84 8.04", "Ni 5.77 3.58 8.01", "Ni 5.80 0.57 7.98", "Ni 4.49 5.67 7.97", "Ni -1.11 2.38 7.95", "Al 9.97 0.04 6.17", "Al -4.31 8.07 6.15", "Al -1.46 8.00 6.13", "Al -1.45 4.07 6.13", "Al 7.19 0.06 6.08", "Al 4.30 4.09 6.06", "Ni 0.05 6.12 6.05", "Ni -2.92 6.08 6.01", "Al 7.11 4.03 5.99", "Al 1.43 3.97 5.98", "Ni 2.87 6.11 5.98", "Ni 5.69 2.03 5.97", "Ni 5.73 6.15 5.96", "Ni 8.59 2.08 5.95", "Ni 2.83 2.00 5.91", "Ni 0.08 2.05 5.89"]}, "notes_on_the_results": {"doubts": ["It's magnetic in r²SCAN+rVV10 (2.8 μB over all atoms) but hardly or not at all in RPBE, so that may be r²SCAN's known excess of magnetism."]}, "run_times": ["r²SCAN+rVV10 relaxation of the starting surface in our DFT code, with other functionals' single points (64 atoms): 1,199 s on 16 vCPUs (AMD EPYC).", "r²SCAN+rVV10 relaxations of a gas in our DFT code, with other functionals' single points, 5 runs (1 to 3 atoms): 29 to 671 s each on 8 vCPUs (AMD EPYC).", "relaxations with the treatment undone, on the learned potential PET-MAD-S (1.6): 21 s on 32 vCPUs (Intel Xeon).", "r²SCAN+rVV10 relaxations of the surfaces that products leave behind, in our DFT code, with other functionals' single points, 2 runs (63 to 79 atoms): 813 to 2,283 s each on 32 vCPUs (AMD EPYC 9755, Intel Xeon).", "basin hopping on the learned potentials PET-MAD-XS and PET-MAD-S (1.6), 2 runs (80 atoms): 1,445 to 1,957 s each on 16 vCPUs (AMD EPYC, Intel Xeon).", "random changes to structures, with no calculation: 7 s on 4 vCPUs (Intel Xeon).", "relaxations with a learned potential, and not DFT, 2 runs (80 atoms): 3 to 9 s each on one shared H100.", "r²SCAN+rVV10 relaxations of a coverage's candidates in our DFT code, with other functionals' single points, 2 runs (80 atoms): 10,274 to 14,827 s each on 32 vCPUs (Intel Xeon)."]}